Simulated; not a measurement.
{"formula": "YSnF7", "space_group": "P2_1", "property": "dielectric response", "method": {"name": "r²SCAN perturbation theory, at 0 K", "program": "dft", "known_error": "In our tests against measurements, in r²SCAN, electronic permittivities of main-group and closed-shell compounds were typically 4% too high (65 crystals), and static ones under 20 were 4% off (85, mostly measured at room temperature)."}, "notes": ["The indices and the reflectance, at normal incidence, hold well below the gap and above the vibrations, and the polarisability is by Clausius and Mossotti's relation. A single permittivity is a mean over directions, and the single index and the reflectance follow from the mean electronic permittivity. The principal indices are listed lowest first, and the birefringence is their spread.", "Tensors have x along a and y in the plane of a and b, and a Born tensor is that of the atom at its site's listed position, with a row for each direction of the field. An element's sites are numbered in the structure's order.", "The listed frequencies are harmonic, at Γ and transverse, with each degenerate set given once. Stability away from Γ wasn't calculated.", "The static permittivity is for a cell that keeps its shape, so it leaves out any part from a piezoelectric strain.", "The values leave out spin–orbit coupling.", "The remaining notes are on the crystal's structure and ground state.", "A real form can lie above another if it is made at high pressure or temperature. DFT can also misrank two forms, as r²SCAN puts rutile above anatase, and hcp Co above bcc.", "The gap of a halide in r²SCAN is typically 25 to 35% too narrow, by our tests."], "caution": "The crystal's structure or ground state is in some doubt; see the notes after the results.", "structure": {"cell": {"a": 5.962, "b": 5.681, "c": 8.134, "beta": 102.74}, "sites": [["Y", "2a", 0.1563, 0, 0.1884], ["Sn", "2a", 0.3123, -0.0084, 0.7258], ["F", "2a", 0.0553, 0.2149, 0.706], ["F", "2a", 0.0384, 0.2972, 0.0192], ["F", "2a", 0.1074, 0.7143, 0.708], ["F", "2a", 0.2666, 0.9982, 0.4797], ["F", "2a", 0.3691, 0.991, 0.973], ["F", "2a", 0.4546, 0.7439, 0.2591], ["F", "2a", 0.4339, 0.2673, 0.2674]], "relaxed_in": "r²SCAN", "starting_structure": "a measured one from the Crystallography Open Database"}, "values": {"static_permittivity": 6.33, "electronic_permittivity": 2.16, "ionic_permittivity": 4.17, "refractive_index": 1.47, "principal_refractive_indices": [1.462, 1.47, 1.473], "birefringence": 0.011, "reflectance_below_the_gap": 0.036, "electronic_polarisability_Å3_per_formula_unit": 8.92, "static_permittivity_tensor": [[6.42, 0, -0.34], [0, 6.5, 0], [-0.34, 0, 6.06]], "electronic_permittivity_tensor": [[2.14, 0, 0], [0, 2.16, 0], [0, 0, 2.17]], "born_charges_e": [{"site": "Y", "mean": 3.88, "tensor": [[3.73, 0.07, 0.06], [0.01, 3.94, 0.05], [0.02, -0.05, 3.96]]}, {"site": "Sn", "mean": 3.89, "tensor": [[3.94, 0.07, -0.08], [-0.05, 3.88, 0], [-0.04, -0.02, 3.85]]}, {"site": "F1", "mean": -1.07, "tensor": [[-1.24, 0.57, 0.12], [0.6, -1.23, -0.1], [0.11, -0.1, -0.74]]}, {"site": "F2", "mean": -1.21, "tensor": [[-0.85, 0.32, -0.27], [0.31, -1.4, 0.66], [-0.22, 0.62, -1.37]]}, {"site": "F3", "mean": -1.08, "tensor": [[-1.25, -0.59, 0.15], [-0.59, -1.26, 0.1], [0.14, 0.09, -0.74]]}, {"site": "F4", "mean": -1.14, "tensor": [[-0.68, -0.01, 0.01], [0.01, -0.66, 0.01], [0.02, 0.02, -2.06]]}, {"site": "F5", "mean": -1.01, "tensor": [[-0.9, 0, 0.32], [0, -0.68, -0.01], [0.3, -0.01, -1.46]]}, {"site": "F6", "mean": -1.13, "tensor": [[-1.36, 0.66, -0.15], [0.69, -1.31, 0.15], [-0.15, 0.15, -0.72]]}, {"site": "F7", "mean": -1.13, "tensor": [[-1.4, -0.67, -0.16], [-0.67, -1.28, -0.14], [-0.17, -0.16, -0.72]]}], "infrared_active_frequencies_cm-1": [35, 38, 58, 69, 79, 91, 122, 130, 137, 142, 157, 160, 163, 165, 175, 175, 178, 180, 187, 194, 195, 197, 212, 216, 227, 237, 242, 252, 260, 268, 274, 276, 293, 297, 297, 323, 326, 426, 456, 461, 475, 478, 542, 542, 557, 559, 563, 570, 590, 619, 637], "permittivity_that_each_adds": [0.08, 0.13, 0.01, 0.0, 0.01, 0.02, 0.0, 0.01, 0.05, 0.07, 0.06, 0.05, 0.11, 0.06, 0.18, 0.01, 0.22, 0.48, 0.21, 0.2, 0.77, 0.03, 0.1, 0.26, 0.07, 0.01, 0.12, 0.03, 0.04, 0.02, 0.03, 0.0, 0.0, 0.0, 0.0, 0.01, 0.01, 0.08, 0.08, 0.0, 0.0, 0.0, 0.11, 0.06, 0.13, 0.07, 0.15, 0.01, 0.01, 0.0, 0.0], "other_optical_frequencies_cm-1": [], "highest_polar_longitudinal_frequency_cm-1": 646}, "ground_state": {"method": "r²SCAN", "program": "dft", "energy_above_hull_meV_per_atom": 8, "magnetic_order": "none"}, "notes_on_the_results": {"notes": ["Of the 4.17 that the ions add to the mean permittivity, 0.77 comes from the vibration at 195 cm⁻¹ (kinetic energy 65% F and 30% Y) and 0.48 from that at 180 cm⁻¹ (49% F and 46% Y). The lowest vibration that adds 0.1 or more is at 38 cm⁻¹ (97% F), and adds 0.13. The polar vibrations' mean frequency, weighted by what each adds and taken over inverse squares, is 145 cm⁻¹. That leaves out those under 38 cm⁻¹, which together add only 0.08.", "The lowest optical vibration's kinetic energy is 98% F, and the highest one's 99% F.", "The remaining notes are on the crystal's structure and ground state.", "The crystal lies 8 meV per atom above another structure of this formula, one from the Materials Project in space group P2_1/c."]}, "run_times": {"this_property": ["r²SCAN DFPT Γ-point phonons, permittivity and Born charges with their ground state (18 atoms, 36 k-points, further k-points of its own for the field's response): 63 s on 16 vCPUs (AMD EPYC)."]}}